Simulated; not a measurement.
{"formula": "BiS2", "space_group": "C2/m", "property": "point defect", "of": {"defect": "S vacancy", "site": ["S", "4i", 0.4229, 0, 0.4653]}, "method": {"name": "r²SCAN+rVV10 supercell at one k-point, searched from several starting structures in PBEsol, corrected for its size, and set against HSE06's band edges", "program": "VASP 6.6.1, with our DFT code for the band edges and the permittivity, and pydefect 0.10.1 for the correction", "known_error": "Seven anion vacancies' levels were 0.6 eV from measured ones on average; formation energies were 0.5 eV off for Schottky and Frenkel pairs, nearly all in halides, and a like calculation of neutral oxygen vacancies was 0.8 eV off."}, "notes": ["The remaining notes are on the crystal's structure and ground state.", "Without spin–orbit coupling, the gap in r²SCAN+rVV10 of a compound of Pb, Bi or Po can be far wider than the real one, as it is in PbTe and Bi₂Te₃.", "With spin–orbit coupling a gap in r²SCAN+rVV10 is usually too narrow, so it needn't be nearer the real one than the gap without."], "structure": {"cell": {"a": 15.835, "b": 4.021, "c": 11.403, "beta": 127.46}, "sites": [["Bi", "4i", 0.1053, 0, 0.3844], ["Bi", "4i", 0.203, 0, 0.1047], ["S", "4i", 0.1565, 0, 0.8409], ["S", "4i", 0.2866, 0, 0.6509], ["S", "4i", 0.4229, 0, 0.4653], ["S", "4i", 0.4642, 0, 0.052]], "relaxed_in": "r²SCAN+rVV10", "starting_structure": "a calculated one from the Materials Project"}, "values": {"host_band_gap_eV": 1.69, "stable_charges": [0, -2], "transition_levels": [{"charges": "0/-2", "above_valence_band_eV": 1.21, "below_conduction_band_eV": 0.49}], "formation_energy_with_fermi_level_at_valence_band_top_eV": {"0": 0.69, "-1": 2.08, "-2": 3.1}, "formation_energy_with_fermi_level_in_mid_gap_eV": 0.69, "growth_for_these_energies": {"favours_the_defect": "most", "chemical_potentials_from_elements_at_0_K_eV": {"S": 0.0}, "in_equilibrium_with": ["the phases into which the crystal would decompose, in its place", "elemental S"]}, "capture_of_a_carrier": {"charge_before": -2, "captures": "hole", "zero_phonon_line_eV": 1.02, "relaxation_energy_eV": 0.51, "mean_phonon_energy_meV": 13, "huang_rhys_factor": 38.5, "classical_barrier_to_nonradiative_capture_eV": 0.13, "emission_peak_if_radiative_eV": 0.51, "emission_width_at_300_K_eV": 0.39}}, "ground_state": {"method": "r²SCAN+rVV10", "program": "our DFT code", "energy_above_hull_meV_per_atom": 11, "magnetic_order": "none"}, "notes_on_the_results": {"notes": ["Charges from +2 to −2 were calculated, in a supercell of 48 atoms whose images lie 10.0 Å apart. There, at one mean-value k-point, away from Γ, VASP relaxed ten defect structures with PBEsol, and then, with r²SCAN+rVV10, the best at each charge that the defect held. A relaxation stops, often at its first step in the second functional, once it is predicted to gain under 4 meV more in the first or 8 meV in the second, and that gain is counted. One that runs out of steps may have up to 50 meV left. The size correction (after Kumagai and Oba) uses a static permittivity of 18 to 112 by axis. Of three sites it is on the one that is lowest at a charge of 0, by 0.13 and 1.08 eV in PBEsol. Its other charges were started only there, and on another site its levels may differ. Of the four sites that S has, only three were calculated.", "Aligned by the mean electrostatic potential, HSE06's valence-band top lies 0.27 eV below r²SCAN+rVV10's, and its conduction-band bottom 0.13 eV above r²SCAN+rVV10's, whose gap is 1.30 eV with the supercell's settings. These values leave out spin–orbit coupling, which narrows the ground state's gap by 0.40 eV. Unless it is said below, a deep level stays put while those edges move, so its depth changes by that edge's shift.", "The level (0/−2) takes more than one electron at once (negative U), and there the charge −1 lies 0.18 eV higher.", "At a charge of 0, its nearest S (at first 2.06 Å away) moves about 0.15 Å inwards. At a charge of −2, its nearest S (at first 2.06 Å away) moves about 0.15 Å inwards, and two Bi have formed a bond of 3.13 Å.", "These energies put the crystal 11 meV per atom above its competing phases of other formulas, which is within the functional's error, so it is taken as level with them, which narrows the chemical potentials' range or fixes them.", "At a charge of −2 the defect can capture a hole from the valence-band top, which frees 1.02 eV. The atoms then move, by 7.0 amu^½ Å in mass-weighted distance, and give 0.51 eV to phonons, so the emission peaks at 0.51 eV. Of that relaxation, 0.09 eV is the correction for the cell's size, mostly for the ions' polarisation beyond it. The motion and its forces are only those within the cell. By the forces that set off that motion, the phonons' mean energy is 13 meV, and so the Huang–Rhys factor is 39. That makes the band 0.19 eV wide at half its height in the cold, and 0.39 eV at 300 K. The two states' parabolas cross 0.13 eV up, which is the classical barrier to capture without light. Any error in HSE06's gap passes into these energies. This capture is at the level (−1/−2), 1.02 eV above the valence-band top and 0.67 eV below the conduction-band bottom. That isn't among the levels above, since the state at a charge of −1 misses being stable by 0.18 eV where it comes nearest. In that state, with one unpaired electron and 44% of the atoms' spin on one Bi, its nearest S (at first 2.06 Å away) moves about 0.1 Å inwards. Stiff modes rule the phonons' mean energy, so the Huang–Rhys factor is a lower bound. In our tests in GaN, this method's emission peaks were 0.15 to 0.9 eV too low.", "With the Fermi level less than 0.14 eV below the conduction-band bottom its energy is below zero, so it would form until it had pushed the Fermi level back."]}, "run_times": {"this_property": ["Our DFT code, r²SCAN single point, 2 runs (12 atoms): 6 s (40 k-points) and 11 s (135 k-points) on 4 vCPUs.", "Our DFT code, r²SCAN single point with band energies, 3 runs (12 atoms, 40 k-points): from 6 s (bands at 63 k-points) to 8 s (bands at 87 k-points) on 16 vCPUs (AMD EPYC), summing to 21 s.", "Our DFT code, r²SCAN single point with band energies, 2 runs (12 atoms): 9 s (81 k-points, bands at 4 k-points) and 11 s (40 k-points, bands at 26 k-points) on 4 vCPUs (AMD EPYC).", "Our DFT code, HSE06 single point with band energies (12 atoms, 81 k-points, bands at 8 k-points): 4.2 min on 16 vCPUs (AMD EPYC).", "Our DFT code, r²SCAN DFPT Γ-point phonons, permittivity and Born charges with their ground state (12 atoms, 60 k-points, further k-points of its own for the field's response): 75 s on 16 vCPUs (AMD EPYC).", "Our DFT code, r²SCAN DFPT Γ-point phonons with their ground state (12 atoms, 240 k-points): 70 s on 16 vCPUs (AMD EPYC).", "pydefect, finite-size charge corrections, 11 runs: 2 to 3 s each on 4 vCPUs (AMD EPYC), summing to 26 s.", "Its runs, timed or not, include those on the perfect crystal, and any on an element, but not those behind its hull of competing phases."]}}